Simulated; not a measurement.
{"material": "amorphous Zr₀.₈Tm₀.₂O₁.₉ on GaN", "family": "amorphous insulators on GaN and silicon carbide", "design": {"channel": "GaN", "host": "Zr", "guest": "Tm", "share": 0.2, "nitrogen": 0}, "what": "one periodic stack of amorphous Zr₀.₈Tm₀.₂O₁.₉ and GaN(0001), with two interfaces", "formula": "Ga120Tm8Zr32H18N120O85", "method": "Quenched from the melt with the learned potential PET-MAD, and partly relaxed in r²SCAN (our DFT code) with the channel's inner planes held. The barriers use this stack's line-up, HSE06 edges for the channel, and dielectric-dependent PBE0 edges for the vibrating glass. The channel is two mirrored halves, whose backs are capped with hydrogen and face each other across a gap.", "check_against_measurements": {"summary": "Barriers for holes were compared with 18 photoemission values from three groups, mostly of simple oxides on GaN. A change of insulator within one group's values was 0.63 eV off, against 1.03 eV for predicting no change, but among the metal oxides alone it was hardly better than predicting no change. Barriers for electrons failed the same check (1.6 eV off, no better than no change), and oxynitrides, the interface's own dipole and the other properties are unchecked.", "properties": {"barrier for holes": {"bar": "missed, with an error in a change of 0.63 eV, where 0.5 was allowed and predicting no change gives 1.03", "least_change_taken_as_resolved": "0.65 eV"}}, "failed": {"barrier for electrons": "an error in a change of 1.63 eV, against a bar of 0.50 and 1.60 for predicting no change"}}, "known_limit": "Against 12 measured cases on GaN and SiC, ten of this method's conduction edges were within about 0.8 eV, as often high as low. MgO's was about 3 eV too low, and that of an oxide of Al and Ti 1.5 eV too high. So a change in the barrier for electrons between insulators was no better than predicting none. Where our DFT code holds a lanthanide's 4f shell in the core, it uses pslibrary's PAW files with an added f projector. That projector was set by agreement with VASP, so a repeat in VASP isn't wholly independent.", "caveats": ["The learned potential treated Tm as Lu. DFT has Tm with its 4f shell in the core, so the edges leave out any 4f levels.", "By our own rule, a cell is partly crystallised if its cations' strongest Bragg peak is over half a perfect crystal's. Glassy ones have 0.15 to 0.4 of it, and some lie between.", "The hybrid's gaps of these glasses can miss those of real films by about 2 eV either way. Silica's is 9.9 eV against a measured 8.9 (Afanas'ev and Stesmans, 2000), and MgO's barriers on GaN are 2.3 eV for holes and 0.1 for electrons, against a measured 1.2 and 2.8 (Supardan and colleagues, 2019)."], "against_photoemission": "This very pair wasn't compared. In the check's ZrO₂ on GaN, the insulator's conduction edge over the channel's valence edge is 0.32 eV below one group's measured value, and the barrier for holes is 0.75 eV above one group's measured value. This design may miss by another amount.", "quench_ps": 13.8, "partly_crystallised": false, "strongest_bragg_peak_of_the_cations": 0.379, "barriers_ev": {"electrons": 1.13, "holes": 1.319}, "r2scan_gap_at_one_k_point_ev": 2.371, "largest_force_left_ev_angstrom": 0.056, "structure_from_learned_potential": {"lattice_angstrom": [[9.567, 5.524, 0.0], [-9.567, 5.524, 0.0], [0.0, 0.0, 47.099]], "sites_fractional": [["Ga", 0.9949, 0.4983, 0.5959], ["Ga", 0.165, 0.8375, 0.5946], ["Ga", 0.9938, 0.0002, 0.5954], ["Ga", 0.1661, 0.3371, 0.5962], ["Ga", 0.3275, 0.6691, 0.5938], ["Ga", 0.3325, 0.1711, 0.5971], ["Ga", 0.4994, 0.5016, 0.5975], ["Ga", 0.6553, 0.8286, 0.5943], ["Ga", 0.502, 0.0053, 0.5935], ["Ga", 0.6659, 0.3329, 0.5977], ["Ga", 0.8305, 0.6689, 0.5992], ["Ga", 0.8324, 0.1698, 0.5938], ["N", 0.1583, 0.6671, 0.5816], ["N", 0.3303, 0.0038, 0.582], ["N", 0.1633, 0.1669, 0.5829], ["N", 0.335, 0.5034, 0.5824], ["N", 0.4934, 0.8349, 0.5805], ["N", 0.5004, 0.3354, 0.5833], ["N", 0.6653, 0.6657, 0.5829], ["N", 0.8262, 0.9982, 0.5819], ["N", 0.6685, 0.1732, 0.5809], ["N", 0.8303, 0.5027, 0.5835], ["N", 0.9954, 0.8328, 0.5829], ["N", 0.0012, 0.3367, 0.5818], ["Ga", 0.1651, 0.6665, 0.5403], ["Ga", 0.3327, 0.0008, 0.5406], ["Ga", 0.1666, 0.1666, 0.5411], ["Ga", 0.3342, 0.5002, 0.5409], ["Ga", 0.4994, 0.8336, 0.5398], ["Ga", 0.5005, 0.3337, 0.5414], ["Ga", 0.6668, 0.6658, 0.5412], ["Ga", 0.8324, 0.9996, 0.5405], ["Ga", 0.6672, 0.1684, 0.5401], ["Ga", 0.8326, 0.5006, 0.5416], ["Ga", 0.9985, 0.8324, 0.5411], ["Ga", 0.0008, 0.3342, 0.5404], ["N", 0.0, 0.5, 0.527], ["N", 0.1667, 0.8333, 0.527], ["N", 0.0, 0.0, 0.527], ["N", 0.1667, 0.3333, 0.527], ["N", 0.3333, 0.6667, 0.527], ["N", 0.3333, 0.1667, 0.527], ["N", 0.5, 0.5, 0.527], ["N", 0.6667, 0.8333, 0.527], ["N", 0.5, 0.0, 0.527], ["N", 0.6667, 0.3333, 0.527], ["N", 0.8333, 0.6667, 0.527], ["N", 0.8333, 0.1667, 0.527], ["Ga", 0.0, 0.5, 0.4854], ["Ga", 0.1667, 0.8333, 0.4854], ["Ga", 0.0, 0.0, 0.4854], ["Ga", 0.1667, 0.3333, 0.4854], ["Ga", 0.3333, 0.6667, 0.4854], ["Ga", 0.3333, 0.1667, 0.4854], ["Ga", 0.5, 0.5, 0.4854], ["Ga", 0.6667, 0.8333, 0.4854], ["Ga", 0.5, 0.0, 0.4854], ["Ga", 0.6667, 0.3333, 0.4854], ["Ga", 0.8333, 0.6667, 0.4854], ["Ga", 0.8333, 0.1667, 0.4854], ["N", 0.1667, 0.6667, 0.4718], ["N", 0.3333, 1.0, 0.4718], ["N", 0.1667, 0.1667, 0.4718], ["N", 0.3333, 0.5, 0.4718], ["N", 0.5, 0.8333, 0.4718], ["N", 0.5, 0.3333, 0.4718], ["N", 0.6667, 0.6667, 0.4718], ["N", 0.8333, 1.0, 0.4718], ["N", 0.6667, 0.1667, 0.4718], ["N", 0.8333, 0.5, 0.4718], ["N", 0.0, 0.8333, 0.4718], ["N", 1.0, 0.3333, 0.4718], ["Ga", 0.1667, 0.6667, 0.4303], ["Ga", 0.3333, 1.0, 0.4303], ["Ga", 0.1667, 0.1667, 0.4303], ["Ga", 0.3333, 0.5, 0.4303], ["Ga", 0.5, 0.8333, 0.4303], ["Ga", 0.5, 0.3333, 0.4303], ["Ga", 0.6667, 0.6667, 0.4303], ["Ga", 0.8333, 1.0, 0.4303], ["Ga", 0.6667, 0.1667, 0.4303], ["Ga", 0.8333, 0.5, 0.4303], ["Ga", 0.0, 0.8333, 0.4303], ["Ga", 1.0, 0.3333, 0.4303], ["N", 0.0, 0.5, 0.4167], ["N", 0.1667, 0.8333, 0.4167], ["N", 0.0, 0.0, 0.4167], ["N", 0.1667, 0.3333, 0.4167], ["N", 0.3333, 0.6667, 0.4167], ["N", 0.3333, 0.1667, 0.4167], ["N", 0.5, 0.5, 0.4167], ["N", 0.6667, 0.8333, 0.4167], ["N", 0.5, 0.0, 0.4167], ["N", 0.6667, 0.3333, 0.4167], ["N", 0.8333, 0.6667, 0.4167], ["N", 0.8333, 0.1667, 0.4167], ["Ga", 0.0, 0.5, 0.3751], ["Ga", 0.1667, 0.8333, 0.3751], ["Ga", 0.0, 0.0, 0.3751], ["Ga", 0.1667, 0.3333, 0.3751], ["Ga", 0.3333, 0.6667, 0.3751], ["Ga", 0.3333, 0.1667, 0.3751], ["Ga", 0.5, 0.5, 0.3751], ["Ga", 0.6667, 0.8333, 0.3751], ["Ga", 0.5, 0.0, 0.3751], ["Ga", 0.6667, 0.3333, 0.3751], ["Ga", 0.8333, 0.6667, 0.3751], ["Ga", 0.8333, 0.1667, 0.3751], ["N", 0.1667, 0.6667, 0.3616], ["N", 0.3333, 1.0, 0.3616], ["N", 0.1667, 0.1667, 0.3616], ["N", 0.3333, 0.5, 0.3616], ["N", 0.5, 0.8333, 0.3616], ["N", 0.5, 0.3333, 0.3616], ["N", 0.6667, 0.6667, 0.3616], ["N", 0.8333, 1.0, 0.3616], ["N", 0.6667, 0.1667, 0.3616], ["N", 0.8333, 0.5, 0.3616], ["N", 0.0, 0.8333, 0.3616], ["N", 1.0, 0.3333, 0.3616], ["H", 0.3333, 1.0, 0.3399], ["H", 0.1667, 0.1667, 0.3399], ["H", 0.3333, 0.5, 0.3399], ["H", 0.5, 0.8333, 0.3399], ["H", 0.6667, 0.6667, 0.3399], ["H", 0.6667, 0.1667, 0.3399], ["H", 0.8333, 0.5, 0.3399], ["H", 0.0, 0.8333, 0.3399], ["H", 1.0, 0.3333, 0.3399], ["Ga", 0.0095, 0.503, 0.9988], ["Ga", 0.1724, 0.8308, 0.9985], ["Ga", 0.999, 0.9959, 0.0019], ["Ga", 0.1655, 0.331, 0.0006], ["Ga", 0.3376, 0.6688, 0.001], ["Ga", 0.333, 0.1658, 0.0005], ["Ga", 0.5029, 0.5044, 0.9995], ["Ga", 0.6738, 0.8438, 0.0023], ["Ga", 0.5014, 0.9996, 0.0002], ["Ga", 0.6692, 0.3327, 0.9973], ["Ga", 0.8351, 0.6646, 0.9976], ["Ga", 0.839, 0.1712, 0.9998], ["N", 0.171, 0.6675, 0.0141], ["N", 0.3345, 1.0, 0.0135], ["N", 0.1677, 0.1654, 0.0143], ["N", 0.3345, 0.4986, 0.0131], ["N", 0.5021, 0.8359, 0.0147], ["N", 0.5027, 0.3356, 0.0119], ["N", 0.6714, 0.6709, 0.013], ["N", 0.8392, 0.0073, 0.015], ["N", 0.6683, 0.1677, 0.0128], ["N", 0.8374, 0.4982, 0.0116], ["N", 0.0028, 0.8279, 0.0125], ["N", 0.0028, 0.3361, 0.0141], ["Ga", 0.1668, 0.6667, 0.0551], ["Ga", 0.3332, 0.9995, 0.0549], ["Ga", 0.167, 0.1667, 0.0554], ["Ga", 0.3335, 0.4996, 0.0549], ["Ga", 0.5, 0.834, 0.0556], ["Ga", 0.5008, 0.3337, 0.0543], ["Ga", 0.6678, 0.6671, 0.0548], ["Ga", 0.8343, 0.0017, 0.0558], ["Ga", 0.6671, 0.1672, 0.0545], ["Ga", 0.8341, 0.4995, 0.0539], ["Ga", 0.0004, 0.8316, 0.0545], ["Ga", 0.0002, 0.334, 0.0551], ["N", 0.0, 0.5, 0.0687], ["N", 0.1667, 0.8333, 0.0687], ["N", 0.0, 0.0, 0.0687], ["N", 0.1667, 0.3333, 0.0687], ["N", 0.3333, 0.6667, 0.0687], ["N", 0.3333, 0.1667, 0.0687], ["N", 0.5, 0.5, 0.0687], ["N", 0.6667, 0.8333, 0.0687], ["N", 0.5, 0.0, 0.0687], ["N", 0.6667, 0.3333, 0.0687], ["N", 0.8333, 0.6667, 0.0687], ["N", 0.8333, 0.1667, 0.0687], ["Ga", 0.0, 0.5, 0.1103], ["Ga", 0.1667, 0.8333, 0.1103], ["Ga", 0.0, 0.0, 0.1103], ["Ga", 0.1667, 0.3333, 0.1103], ["Ga", 0.3333, 0.6667, 0.1103], ["Ga", 0.3333, 0.1667, 0.1103], ["Ga", 0.5, 0.5, 0.1103], ["Ga", 0.6667, 0.8333, 0.1103], ["Ga", 0.5, 0.0, 0.1103], ["Ga", 0.6667, 0.3333, 0.1103], ["Ga", 0.8333, 0.6667, 0.1103], ["Ga", 0.8333, 0.1667, 0.1103], ["N", 0.1667, 0.6667, 0.1239], ["N", 0.3333, 1.0, 0.1239], ["N", 0.1667, 0.1667, 0.1239], ["N", 0.3333, 0.5, 0.1239], ["N", 0.5, 0.8333, 0.1239], ["N", 0.5, 0.3333, 0.1239], ["N", 0.6667, 0.6667, 0.1239], ["N", 0.8333, 1.0, 0.1239], ["N", 0.6667, 0.1667, 0.1239], ["N", 0.8333, 0.5, 0.1239], ["N", 0.0, 0.8333, 0.1239], ["N", 1.0, 0.3333, 0.1239], ["Ga", 0.1667, 0.6667, 0.1654], ["Ga", 0.3333, 1.0, 0.1654], ["Ga", 0.1667, 0.1667, 0.1654], ["Ga", 0.3333, 0.5, 0.1654], ["Ga", 0.5, 0.8333, 0.1654], ["Ga", 0.5, 0.3333, 0.1654], ["Ga", 0.6667, 0.6667, 0.1654], ["Ga", 0.8333, 1.0, 0.1654], ["Ga", 0.6667, 0.1667, 0.1654], ["Ga", 0.8333, 0.5, 0.1654], ["Ga", 0.0, 0.8333, 0.1654], ["Ga", 1.0, 0.3333, 0.1654], ["N", 0.0, 0.5, 0.179], ["N", 0.1667, 0.8333, 0.179], ["N", 0.0, 0.0, 0.179], ["N", 0.1667, 0.3333, 0.179], ["N", 0.3333, 0.6667, 0.179], ["N", 0.3333, 0.1667, 0.179], ["N", 0.5, 0.5, 0.179], ["N", 0.6667, 0.8333, 0.179], ["N", 0.5, 0.0, 0.179], ["N", 0.6667, 0.3333, 0.179], ["N", 0.8333, 0.6667, 0.179], ["N", 0.8333, 0.1667, 0.179], ["Ga", 0.0, 0.5, 0.2206], ["Ga", 0.1667, 0.8333, 0.2206], ["Ga", 0.0, 0.0, 0.2206], ["Ga", 0.1667, 0.3333, 0.2206], ["Ga", 0.3333, 0.6667, 0.2206], ["Ga", 0.3333, 0.1667, 0.2206], ["Ga", 0.5, 0.5, 0.2206], ["Ga", 0.6667, 0.8333, 0.2206], ["Ga", 0.5, 0.0, 0.2206], ["Ga", 0.6667, 0.3333, 0.2206], ["Ga", 0.8333, 0.6667, 0.2206], ["Ga", 0.8333, 0.1667, 0.2206], ["N", 0.1667, 0.6667, 0.2342], ["N", 0.3333, 1.0, 0.2342], ["N", 0.1667, 0.1667, 0.2342], ["N", 0.3333, 0.5, 0.2342], ["N", 0.5, 0.8333, 0.2342], ["N", 0.5, 0.3333, 0.2342], ["N", 0.6667, 0.6667, 0.2342], ["N", 0.8333, 1.0, 0.2342], ["N", 0.6667, 0.1667, 0.2342], ["N", 0.8333, 0.5, 0.2342], ["N", 0.0, 0.8333, 0.2342], ["N", 1.0, 0.3333, 0.2342], ["H", 0.3333, 1.0, 0.2558], ["H", 0.1667, 0.1667, 0.2558], ["H", 0.3333, 0.5, 0.2558], ["H", 0.5, 0.8333, 0.2558], ["H", 0.6667, 0.6667, 0.2558], ["H", 0.6667, 0.1667, 0.2558], ["H", 0.8333, 0.5, 0.2558], ["H", 0.0, 0.8333, 0.2558], ["H", 1.0, 0.3333, 0.2558], ["O", 0.2156, 0.997, 0.7365], ["O", 0.0006, 0.3461, 0.6903], ["O", 0.9404, 0.2909, 0.8629], ["O", 0.2629, 0.836, 0.9059], ["O", 0.792, 0.4371, 0.689], ["Zr", 0.898, 0.9375, 0.8259], ["O", 0.8801, 0.8993, 0.8726], ["Zr", 0.0917, 0.416, 0.8329], ["O", 0.5057, 0.4944, 0.638], ["O", 0.3685, 0.6829, 0.9622], ["O", 0.2235, 0.6155, 0.687], ["O", 0.5045, 0.1437, 0.9111], ["Zr", 0.8805, 0.4472, 0.8786], ["Zr", 0.5542, 0.7268, 0.9415], ["O", 0.7952, 0.0378, 0.8399], ["O", 0.9894, 0.4883, 0.6366], ["O", 0.6901, 0.5037, 0.7499], ["Zr", 0.5, 0.2508, 0.8752], ["O", 0.2316, 0.3997, 0.8021], ["O", 0.8078, 0.7126, 0.8284], ["O", 0.1326, 0.2951, 0.9622], ["O", 0.4137, 0.3127, 0.7456], ["Zr", 0.0178, 0.8759, 0.664], ["O", 0.5143, 0.0422, 0.6309], ["O", 0.0881, 0.5705, 0.7394], ["O", 0.6671, 0.3049, 0.7974], ["O", 0.6914, 0.3512, 0.6376], ["O", 0.0115, 0.1759, 0.9113], ["O", 0.2238, 0.4666, 0.9179], ["O", 0.2716, 0.4825, 0.8565], ["Zr", 0.3251, 0.1635, 0.713], ["Zr", 0.856, 0.0857, 0.8818], ["Zr", 0.0914, 0.8967, 0.7668], ["O", 0.6743, 0.2579, 0.8583], ["Tm", 0.2756, 0.6939, 0.7707], ["O", 0.6174, 0.7, 0.7484], ["O", 0.3371, 0.5368, 0.7442], ["Tm", 0.895, 0.5828, 0.724], ["O", 0.9308, 0.6728, 0.7841], ["O", 0.5566, 0.6143, 0.8588], ["Zr", 0.2299, 0.6662, 0.93], ["O", 0.9104, 0.9554, 0.6887], ["Zr", 0.1353, 0.66, 0.6572], ["O", 0.827, 0.3013, 0.9115], ["Zr", 0.498, 0.5044, 0.7254], ["O", 0.1975, 0.2408, 0.6975], ["Zr", 0.1173, 0.1255, 0.9412], ["O", 0.1993, 0.0161, 0.6795], ["O", 0.9593, 0.9738, 0.6341], ["Zr", 0.1767, 0.4742, 0.7174], ["Zr", 0.2466, 0.1174, 0.8291], ["O", 0.7542, 0.1223, 0.6857], ["Zr", 0.6707, 0.1431, 0.9347], ["O", 0.553, 0.5146, 0.7963], ["Zr", 0.7577, 0.8187, 0.7178], ["O", 0.4994, 0.0173, 0.9604], ["O", 0.8427, 0.2063, 0.9609], ["Zr", 0.3183, 0.3381, 0.6608], ["O", 0.4657, 0.1112, 0.6965], ["O", 0.0228, 0.0192, 0.7851], ["O", 0.677, 0.8837, 0.9641], ["O", 0.0633, 0.2756, 0.7442], ["Tm", 0.444, 0.7013, 0.6639], ["O", 0.4885, 0.3602, 0.6893], ["O", 0.3217, 0.0688, 0.8641], ["O", 0.9509, 0.2739, 0.8021], ["Zr", 0.5054, 0.3173, 0.7875], ["Zr", 0.8381, 0.3117, 0.6633], ["O", 0.6499, 0.6618, 0.9117], ["Tm", 0.7763, 0.9794, 0.654], ["O", 0.2092, 0.8217, 0.9598], ["O", 0.6166, 0.8125, 0.6326], ["O", 0.3436, 0.1859, 0.6367], ["O", 0.7593, 0.9913, 0.7369], ["O", 0.3826, 0.516, 0.6901], ["Zr", 0.7394, 0.659, 0.7797], ["O", 0.0151, 0.7119, 0.685], ["O", 0.6526, 0.3263, 0.9572], ["Zr", 0.7538, 0.6777, 0.8717], ["O", 0.1706, 0.0166, 0.9138], ["Zr", 0.3281, 0.0005, 0.936], ["O", 0.0644, 0.5157, 0.9605], ["O", 0.4542, 0.8652, 0.7472], ["O", 0.7596, 0.8521, 0.7921], ["O", 0.442, 0.3695, 0.8994], ["Zr", 0.6572, 0.4929, 0.9359], ["Tm", 0.5506, 0.9748, 0.7085], ["Zr", 0.7557, 0.2179, 0.8218], ["O", 0.1912, 0.3495, 0.6345], ["O", 0.9595, 0.6736, 0.8675], ["O", 0.4554, 0.7362, 0.7968], ["O", 0.6461, 0.0565, 0.7966], ["Tm", 0.9471, 0.1521, 0.7095], ["O", 0.0849, 0.1506, 0.8328], ["Tm", 0.1328, 0.8814, 0.8801], ["O", 0.0488, 0.5372, 0.9046], ["Zr", 0.3892, 0.5186, 0.8914], ["O", 0.5204, 0.534, 0.9594], ["O", 0.3949, 0.8653, 0.676], ["Zr", 0.3741, 0.0208, 0.6582], ["Zr", 0.0166, 0.3553, 0.933], ["O", 0.9207, 0.4678, 0.8341], ["O", 0.295, 0.6721, 0.6318], ["O", 0.2988, 0.1389, 0.9612], ["Zr", 0.673, 0.4955, 0.6634], ["O", 0.6912, 0.627, 0.6981], ["O", 0.1912, 0.8182, 0.7876], ["Zr", 0.6124, 0.8952, 0.7744], ["O", 0.8272, 0.6688, 0.6395], ["O", 0.9815, 0.9788, 0.9633], ["Tm", 0.4286, 0.5673, 0.8214], ["O", 0.6221, 0.8378, 0.69], ["O", 0.6952, 0.0156, 0.9069], ["Zr", 0.0848, 0.2296, 0.7833], ["O", 0.1653, 0.6096, 0.816], ["O", 0.1679, 0.8488, 0.636], ["O", 0.3109, 0.137, 0.7897], ["O", 0.4256, 0.7088, 0.9088], ["O", 0.7212, 0.484, 0.892], ["O", 0.8372, 0.175, 0.6328], ["O", 0.8072, 0.6262, 0.959], ["Zr", 0.0253, 0.6826, 0.8208], ["O", 0.9092, 0.7882, 0.74], ["O", 0.4398, 0.2984, 0.834], ["O", 0.0905, 0.899, 0.8326]]}, "structure_after_r2scan": {"lattice_angstrom": [[9.567, 5.524, 0.0], [-9.567, 5.524, 0.0], [0.0, 0.0, 47.099]], "sites_fractional": [["Ga", 0.9973, 0.4974, 0.5958], ["Ga", 0.1682, 0.8365, 0.5948], ["Ga", 0.9964, 0.9989, 0.5954], ["Ga", 0.1694, 0.3361, 0.5966], ["Ga", 0.3307, 0.6685, 0.5939], ["Ga", 0.3352, 0.1697, 0.5972], ["Ga", 0.5022, 0.501, 0.5979], ["Ga", 0.6576, 0.8277, 0.5941], ["Ga", 0.5044, 0.005, 0.5936], ["Ga", 0.6684, 0.3326, 0.5978], ["Ga", 0.8334, 0.6677, 0.599], ["Ga", 0.8347, 0.1687, 0.5939], ["N", 0.1612, 0.6666, 0.5818], ["N", 0.3329, 0.003, 0.5821], ["N", 0.166, 0.1662, 0.5831], ["N", 0.3376, 0.5027, 0.5826], ["N", 0.4961, 0.8347, 0.5806], ["N", 0.5026, 0.335, 0.5835], ["N", 0.6677, 0.6647, 0.583], ["N", 0.8289, 0.9973, 0.5819], ["N", 0.6711, 0.1728, 0.581], ["N", 0.8328, 0.5018, 0.5834], ["N", 0.9986, 0.832, 0.5829], ["N", 0.0041, 0.3358, 0.582], ["Ga", 0.1654, 0.6665, 0.5404], ["Ga", 0.333, 0.0008, 0.5406], ["Ga", 0.1669, 0.1667, 0.5413], ["Ga", 0.3345, 0.5, 0.541], ["Ga", 0.4995, 0.8337, 0.5398], ["Ga", 0.5008, 0.3338, 0.5416], ["Ga", 0.667, 0.6655, 0.5412], ["Ga", 0.8327, 0.9996, 0.5405], ["Ga", 0.6675, 0.1685, 0.5402], ["Ga", 0.8329, 0.5005, 0.5416], ["Ga", 0.999, 0.8323, 0.5411], ["Ga", 0.0013, 0.3342, 0.5406], ["N", 0.0, 0.5, 0.527], ["N", 0.1667, 0.8333, 0.527], ["N", 0.0, 0.0, 0.527], ["N", 0.1667, 0.3333, 0.527], ["N", 0.3333, 0.6667, 0.527], ["N", 0.3333, 0.1667, 0.527], ["N", 0.5, 0.5, 0.527], ["N", 0.6667, 0.8333, 0.527], ["N", 0.5, 0.0, 0.527], ["N", 0.6667, 0.3333, 0.527], ["N", 0.8333, 0.6667, 0.527], ["N", 0.8333, 0.1667, 0.527], ["Ga", 0.0, 0.5, 0.4854], ["Ga", 0.1667, 0.8333, 0.4854], ["Ga", 0.0, 0.0, 0.4854], ["Ga", 0.1667, 0.3333, 0.4854], ["Ga", 0.3333, 0.6667, 0.4854], ["Ga", 0.3333, 0.1667, 0.4854], ["Ga", 0.5, 0.5, 0.4854], ["Ga", 0.6667, 0.8333, 0.4854], ["Ga", 0.5, 0.0, 0.4854], ["Ga", 0.6667, 0.3333, 0.4854], ["Ga", 0.8333, 0.6667, 0.4854], ["Ga", 0.8333, 0.1667, 0.4854], ["N", 0.1667, 0.6667, 0.4718], ["N", 0.3333, 1.0, 0.4718], ["N", 0.1667, 0.1667, 0.4718], ["N", 0.3333, 0.5, 0.4718], ["N", 0.5, 0.8333, 0.4718], ["N", 0.5, 0.3333, 0.4718], ["N", 0.6667, 0.6667, 0.4718], ["N", 0.8333, 1.0, 0.4718], ["N", 0.6667, 0.1667, 0.4718], ["N", 0.8333, 0.5, 0.4718], ["N", 0.0, 0.8333, 0.4718], ["N", 1.0, 0.3333, 0.4718], ["Ga", 0.1667, 0.6667, 0.4303], ["Ga", 0.3333, 1.0, 0.4303], ["Ga", 0.1667, 0.1667, 0.4303], ["Ga", 0.3333, 0.5, 0.4303], ["Ga", 0.5, 0.8333, 0.4303], ["Ga", 0.5, 0.3333, 0.4303], ["Ga", 0.6667, 0.6667, 0.4303], ["Ga", 0.8333, 1.0, 0.4303], ["Ga", 0.6667, 0.1667, 0.4303], ["Ga", 0.8333, 0.5, 0.4303], ["Ga", 0.0, 0.8333, 0.4303], ["Ga", 1.0, 0.3333, 0.4303], ["N", 0.0, 0.5, 0.4167], ["N", 0.1667, 0.8333, 0.4167], ["N", 0.0, 0.0, 0.4167], ["N", 0.1667, 0.3333, 0.4167], ["N", 0.3333, 0.6667, 0.4167], ["N", 0.3333, 0.1667, 0.4167], ["N", 0.5, 0.5, 0.4167], ["N", 0.6667, 0.8333, 0.4167], ["N", 0.5, 0.0, 0.4167], ["N", 0.6667, 0.3333, 0.4167], ["N", 0.8333, 0.6667, 0.4167], ["N", 0.8333, 0.1667, 0.4167], ["Ga", 0.0, 0.5, 0.3751], ["Ga", 0.1667, 0.8333, 0.3751], ["Ga", 0.0, 0.0, 0.3751], ["Ga", 0.1667, 0.3333, 0.3751], ["Ga", 0.3333, 0.6667, 0.3751], ["Ga", 0.3333, 0.1667, 0.3751], ["Ga", 0.5, 0.5, 0.3751], ["Ga", 0.6667, 0.8333, 0.3751], ["Ga", 0.5, 0.0, 0.3751], ["Ga", 0.6667, 0.3333, 0.3751], ["Ga", 0.8333, 0.6667, 0.3751], ["Ga", 0.8333, 0.1667, 0.3751], ["N", 0.1667, 0.6667, 0.3616], ["N", 0.3333, 1.0, 0.3616], ["N", 0.1667, 0.1667, 0.3616], ["N", 0.3333, 0.5, 0.3616], ["N", 0.5, 0.8333, 0.3616], ["N", 0.5, 0.3333, 0.3616], ["N", 0.6667, 0.6667, 0.3616], ["N", 0.8333, 1.0, 0.3616], ["N", 0.6667, 0.1667, 0.3616], ["N", 0.8333, 0.5, 0.3616], ["N", 0.0, 0.8333, 0.3616], ["N", 1.0, 0.3333, 0.3616], ["H", 0.3333, 1.0, 0.3399], ["H", 0.1667, 0.1667, 0.3399], ["H", 0.3333, 0.5, 0.3399], ["H", 0.5, 0.8333, 0.3399], ["H", 0.6667, 0.6667, 0.3399], ["H", 0.6667, 0.1667, 0.3399], ["H", 0.8333, 0.5, 0.3399], ["H", 0.0, 0.8333, 0.3399], ["H", 1.0, 0.3333, 0.3399], ["Ga", 0.0064, 0.5011, 0.9987], ["Ga", 0.1698, 0.8289, 0.9987], ["Ga", 0.9969, 0.9942, 0.0017], ["Ga", 0.1626, 0.3293, 0.0011], ["Ga", 0.3342, 0.6667, 0.001], ["Ga", 0.3311, 0.1638, 0.0004], ["Ga", 0.4999, 0.5018, 0.0001], ["Ga", 0.6709, 0.8409, 0.0016], ["Ga", 0.4986, 0.9979, 0.9996], ["Ga", 0.6656, 0.33, 0.9978], ["Ga", 0.8321, 0.6625, 0.9975], ["Ga", 0.8355, 0.169, 0.9999], ["N", 0.1683, 0.6655, 0.014], ["N", 0.3327, 0.9982, 0.0134], ["N", 0.1657, 0.1636, 0.0144], ["N", 0.3319, 0.4973, 0.0133], ["N", 0.4998, 0.8343, 0.0144], ["N", 0.4998, 0.3335, 0.0124], ["N", 0.6691, 0.6692, 0.013], ["N", 0.8362, 0.0047, 0.0146], ["N", 0.6654, 0.1654, 0.0129], ["N", 0.8348, 0.4966, 0.0117], ["N", 0.0003, 0.826, 0.0124], ["N", 0.9994, 0.3344, 0.0142], ["Ga", 0.1665, 0.6665, 0.0551], ["Ga", 0.3331, 0.9994, 0.0548], ["Ga", 0.1668, 0.1664, 0.0554], ["Ga", 0.3331, 0.4996, 0.055], ["Ga", 0.4998, 0.834, 0.0554], ["Ga", 0.5003, 0.3333, 0.0545], ["Ga", 0.6677, 0.6671, 0.0547], ["Ga", 0.8338, 0.0013, 0.0556], ["Ga", 0.6664, 0.1667, 0.0545], ["Ga", 0.8337, 0.4994, 0.0539], ["Ga", 0.0, 0.8313, 0.0544], ["Ga", 0.9996, 0.3338, 0.0552], ["N", 0.0, 0.5, 0.0687], ["N", 0.1667, 0.8333, 0.0687], ["N", 0.0, 0.0, 0.0687], ["N", 0.1667, 0.3333, 0.0687], ["N", 0.3333, 0.6667, 0.0687], ["N", 0.3333, 0.1667, 0.0687], ["N", 0.5, 0.5, 0.0687], ["N", 0.6667, 0.8333, 0.0687], ["N", 0.5, 0.0, 0.0687], ["N", 0.6667, 0.3333, 0.0687], ["N", 0.8333, 0.6667, 0.0687], ["N", 0.8333, 0.1667, 0.0687], ["Ga", 0.0, 0.5, 0.1103], ["Ga", 0.1667, 0.8333, 0.1103], ["Ga", 0.0, 0.0, 0.1103], ["Ga", 0.1667, 0.3333, 0.1103], ["Ga", 0.3333, 0.6667, 0.1103], ["Ga", 0.3333, 0.1667, 0.1103], ["Ga", 0.5, 0.5, 0.1103], ["Ga", 0.6667, 0.8333, 0.1103], ["Ga", 0.5, 0.0, 0.1103], ["Ga", 0.6667, 0.3333, 0.1103], ["Ga", 0.8333, 0.6667, 0.1103], ["Ga", 0.8333, 0.1667, 0.1103], ["N", 0.1667, 0.6667, 0.1239], ["N", 0.3333, 1.0, 0.1239], ["N", 0.1667, 0.1667, 0.1239], ["N", 0.3333, 0.5, 0.1239], ["N", 0.5, 0.8333, 0.1239], ["N", 0.5, 0.3333, 0.1239], ["N", 0.6667, 0.6667, 0.1239], ["N", 0.8333, 1.0, 0.1239], ["N", 0.6667, 0.1667, 0.1239], ["N", 0.8333, 0.5, 0.1239], ["N", 0.0, 0.8333, 0.1239], ["N", 1.0, 0.3333, 0.1239], ["Ga", 0.1667, 0.6667, 0.1654], ["Ga", 0.3333, 1.0, 0.1654], ["Ga", 0.1667, 0.1667, 0.1654], ["Ga", 0.3333, 0.5, 0.1654], ["Ga", 0.5, 0.8333, 0.1654], ["Ga", 0.5, 0.3333, 0.1654], ["Ga", 0.6667, 0.6667, 0.1654], ["Ga", 0.8333, 1.0, 0.1654], ["Ga", 0.6667, 0.1667, 0.1654], ["Ga", 0.8333, 0.5, 0.1654], ["Ga", 0.0, 0.8333, 0.1654], ["Ga", 1.0, 0.3333, 0.1654], ["N", 0.0, 0.5, 0.179], ["N", 0.1667, 0.8333, 0.179], ["N", 0.0, 0.0, 0.179], ["N", 0.1667, 0.3333, 0.179], ["N", 0.3333, 0.6667, 0.179], ["N", 0.3333, 0.1667, 0.179], ["N", 0.5, 0.5, 0.179], ["N", 0.6667, 0.8333, 0.179], ["N", 0.5, 0.0, 0.179], ["N", 0.6667, 0.3333, 0.179], ["N", 0.8333, 0.6667, 0.179], ["N", 0.8333, 0.1667, 0.179], ["Ga", 0.0, 0.5, 0.2206], ["Ga", 0.1667, 0.8333, 0.2206], ["Ga", 0.0, 0.0, 0.2206], ["Ga", 0.1667, 0.3333, 0.2206], ["Ga", 0.3333, 0.6667, 0.2206], ["Ga", 0.3333, 0.1667, 0.2206], ["Ga", 0.5, 0.5, 0.2206], ["Ga", 0.6667, 0.8333, 0.2206], ["Ga", 0.5, 0.0, 0.2206], ["Ga", 0.6667, 0.3333, 0.2206], ["Ga", 0.8333, 0.6667, 0.2206], ["Ga", 0.8333, 0.1667, 0.2206], ["N", 0.1667, 0.6667, 0.2342], ["N", 0.3333, 1.0, 0.2342], ["N", 0.1667, 0.1667, 0.2342], ["N", 0.3333, 0.5, 0.2342], ["N", 0.5, 0.8333, 0.2342], ["N", 0.5, 0.3333, 0.2342], ["N", 0.6667, 0.6667, 0.2342], ["N", 0.8333, 1.0, 0.2342], ["N", 0.6667, 0.1667, 0.2342], ["N", 0.8333, 0.5, 0.2342], ["N", 0.0, 0.8333, 0.2342], ["N", 1.0, 0.3333, 0.2342], ["H", 0.3333, 1.0, 0.2558], ["H", 0.1667, 0.1667, 0.2558], ["H", 0.3333, 0.5, 0.2558], ["H", 0.5, 0.8333, 0.2558], ["H", 0.6667, 0.6667, 0.2558], ["H", 0.6667, 0.1667, 0.2558], ["H", 0.8333, 0.5, 0.2558], ["H", 0.0, 0.8333, 0.2558], ["H", 1.0, 0.3333, 0.2558], ["O", 0.2064, 0.9995, 0.7392], ["O", 0.0106, 0.3452, 0.6879], ["O", 0.9162, 0.2639, 0.8633], ["O", 0.2371, 0.8245, 0.9055], ["O", 0.8034, 0.4392, 0.6886], ["Zr", 0.8843, 0.9121, 0.8275], ["O", 0.875, 0.8694, 0.8758], ["Zr", 0.0775, 0.385, 0.835], ["O", 0.5099, 0.4942, 0.6386], ["O", 0.3581, 0.6761, 0.9621], ["O", 0.2356, 0.6135, 0.6864], ["O", 0.4949, 0.1276, 0.91], ["Zr", 0.8695, 0.4352, 0.8788], ["Zr", 0.5395, 0.7152, 0.9415], ["O", 0.7747, 0.0029, 0.8415], ["O", 0.9957, 0.4876, 0.6362], ["O", 0.7063, 0.5069, 0.7472], ["Zr", 0.4822, 0.2341, 0.8756], ["O", 0.2095, 0.3321, 0.8064], ["O", 0.7771, 0.6949, 0.8296], ["O", 0.1257, 0.2924, 0.9631], ["O", 0.4241, 0.2979, 0.7467], ["Zr", 0.024, 0.8722, 0.6637], ["O", 0.5182, 0.04, 0.6311], ["O", 0.1018, 0.5628, 0.7377], ["O", 0.6544, 0.2782, 0.7983], ["O", 0.6967, 0.3507, 0.6375], ["O", 0.0078, 0.1735, 0.9124], ["O", 0.2173, 0.4583, 0.9191], ["O", 0.2572, 0.4582, 0.8573], ["Zr", 0.3264, 0.1542, 0.7138], ["Zr", 0.8646, 0.0659, 0.8813], ["Zr", 0.1094, 0.9026, 0.7728], ["O", 0.6589, 0.2497, 0.8579], ["Tm", 0.2774, 0.6723, 0.7694], ["O", 0.6214, 0.6919, 0.7481], ["O", 0.3382, 0.5141, 0.7455], ["Tm", 0.9126, 0.5855, 0.7239], ["O", 0.9249, 0.6513, 0.7884], ["O", 0.5365, 0.5905, 0.8589], ["Zr", 0.218, 0.6583, 0.9291], ["O", 0.9184, 0.9489, 0.6889], ["Zr", 0.144, 0.6556, 0.6571], ["O", 0.815, 0.3007, 0.9132], ["Zr", 0.5098, 0.4942, 0.7265], ["O", 0.2037, 0.2428, 0.6984], ["Zr", 0.119, 0.1277, 0.9416], ["O", 0.2066, 0.015, 0.6797], ["O", 0.9648, 0.9709, 0.6341], ["Zr", 0.1926, 0.4638, 0.7149], ["Zr", 0.2222, 0.1201, 0.8297], ["O", 0.7607, 0.1219, 0.6858], ["Zr", 0.6655, 0.1286, 0.9336], ["O", 0.5484, 0.4921, 0.7933], ["Zr", 0.7705, 0.815, 0.7193], ["O", 0.4937, 0.0117, 0.9598], ["O", 0.8336, 0.1972, 0.9609], ["Zr", 0.3268, 0.332, 0.6607], ["O", 0.467, 0.1018, 0.6984], ["O", 0.0361, 0.0301, 0.7923], ["O", 0.6694, 0.8725, 0.9633], ["O", 0.0578, 0.2759, 0.7422], ["Tm", 0.454, 0.696, 0.6644], ["O", 0.4959, 0.3553, 0.6898], ["O", 0.3006, 0.0629, 0.8627], ["O", 0.9313, 0.2493, 0.8035], ["Zr", 0.4895, 0.2864, 0.7892], ["Zr", 0.844, 0.3103, 0.6628], ["O", 0.6228, 0.6399, 0.9112], ["Tm", 0.7811, 0.9742, 0.6541], ["O", 0.2034, 0.8176, 0.96], ["O", 0.622, 0.8104, 0.6324], ["O", 0.3491, 0.1821, 0.6369], ["O", 0.7707, 0.9884, 0.7373], ["O", 0.3914, 0.5118, 0.6915], ["Zr", 0.7406, 0.6439, 0.7798], ["O", 0.0257, 0.7116, 0.685], ["O", 0.6421, 0.3211, 0.9582], ["Zr", 0.7344, 0.6556, 0.8721], ["O", 0.1679, 0.0183, 0.9138], ["Zr", 0.3177, 0.9915, 0.9354], ["O", 0.0543, 0.5111, 0.9601], ["O", 0.4603, 0.8499, 0.7473], ["O", 0.7736, 0.8457, 0.7899], ["O", 0.4254, 0.3519, 0.8995], ["Zr", 0.6501, 0.4841, 0.937], ["Tm", 0.5623, 0.9708, 0.7095], ["Zr", 0.7371, 0.1893, 0.8237], ["O", 0.1984, 0.3447, 0.6349], ["O", 0.9511, 0.6568, 0.866], ["O", 0.4568, 0.7075, 0.7964], ["O", 0.6316, 0.028, 0.7987], ["Tm", 0.9525, 0.1494, 0.7076], ["O", 0.0502, 0.1069, 0.848], ["Tm", 0.1053, 0.8771, 0.8794], ["O", 0.0428, 0.5223, 0.9034], ["Zr", 0.3793, 0.5071, 0.8922], ["O", 0.5126, 0.5262, 0.9601], ["O", 0.4078, 0.8636, 0.6763], ["Zr", 0.3811, 0.0151, 0.6592], ["Zr", 0.0071, 0.3476, 0.9334], ["O", 0.9246, 0.4534, 0.8352], ["O", 0.3034, 0.6709, 0.6319], ["O", 0.2982, 0.136, 0.9612], ["Zr", 0.6817, 0.4957, 0.6639], ["O", 0.7024, 0.6275, 0.6977], ["O", 0.1926, 0.7949, 0.7875], ["Zr", 0.61, 0.872, 0.7755], ["O", 0.8341, 0.6673, 0.6393], ["O", 0.9831, 0.978, 0.9632], ["Tm", 0.4159, 0.5285, 0.8211], ["O", 0.6335, 0.8363, 0.6904], ["O", 0.7025, 0.0101, 0.9066], ["Zr", 0.0563, 0.2136, 0.7804], ["O", 0.1626, 0.5701, 0.8128], ["O", 0.1753, 0.846, 0.6362], ["O", 0.3009, 0.0991, 0.7922], ["O", 0.4117, 0.7014, 0.9084], ["O", 0.7119, 0.474, 0.893], ["O", 0.8401, 0.1708, 0.6328], ["O", 0.8015, 0.6235, 0.9588], ["Zr", 0.0361, 0.6624, 0.8211], ["O", 0.9205, 0.7873, 0.7437], ["O", 0.4211, 0.2944, 0.8329], ["O", 0.0801, 0.8814, 0.83]]}, "definitions": "The barrier for holes is the channel's valence edge less the insulator's, and that for electrons is the insulator's conduction edge less the channel's. By our own rule, the glass's valence edge passes over one filled level for every 20 anions, which in oxides usually puts it 0.2 to 0.7 eV under the highest, and with nitrogen can put it further. Its conduction edge passes over up to as many empty levels that are spread over fewer than ten atoms.", "run_times": ["r²SCAN and HSE06 on the channel's crystal in our DFT code (4 atoms): 11 s on 16 vCPUs (Intel Xeon).", "melt, quench and vibrations of the glass with PET-MAD, 6 runs (87 atoms): 1,314 to 1,833 s each on 4 vCPUs (AMD EPYC).", "r²SCAN relaxation of the glass in our DFT code, 6 runs (87 atoms): 133 to 498 s each on 16 vCPUs (AMD EPYC, Intel Xeon).", "levels of the glass in our DFT code, once with HSE06 and twice with dielectric-dependent PBE0, 6 runs (87 atoms): 138 to 390 s each on 16 vCPUs (AMD EPYC, Intel Xeon).", "melt and quench of the insulator on the channel with PET-MAD, 10 runs (293 atoms): 1,322 to 3,260 s each on 16 vCPUs (AMD EPYC).", "r²SCAN relaxation of the stack in our DFT code, 10 runs (383 atoms): 284 to 742 s each on 16 vCPUs (AMD EPYC, Intel Xeon)."]}